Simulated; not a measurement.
{"formula": "V6SnSi", "space_group": "Pm-3", "property": "Mössbauer parameters", "of": {"nucleus": "119Sn"}, "method": {"name": "r²SCAN", "program": "dft", "known_error": "In our tests its isomer shifts missed 27 measured ones by 0.12 mm/s on average, and its splittings were typically a quarter off, and too large for tin(II)."}, "notes": ["The parameters are for atoms at rest. Velocities are for the γ ray of 23.87 keV.", "The hyperfine field rests on the calculated magnetic order, leaves out its orbital and dipolar parts, and isn't given as a value. At Sb in Pd₂MnSb it was 15% too large (Phys. Rev. C 13, OSTI 7362589).", "The isomer shift is against CaSnO₃ or SnO₂, from the density at the nucleus by a straight line that is fitted to the measured shifts of 27 sites. How well it ranks similar crystals hasn't been tested.", "The values leave out spin–orbit coupling."], "caution": "The crystal's structure or ground state is in some doubt; see the notes after the results.", "values": {"sites": {"Sn": {"isomer_shift_mm_per_s": 1.47, "quadrupole_splitting_mm_per_s": 0, "contact_hyperfine_field_T": null}}}, "structure": {"cell": {"a": 4.81}, "sites": [["V", "6f", 0.2668, 0, 0.5], ["Sn", "1a", 0, 0, 0], ["Si", "1b", 0.5, 0.5, 0.5]], "relaxed_in": "r²SCAN", "starting_structure": "a calculated one from the Materials Project"}, "ground_state": {"method": "r²SCAN", "program": "dft", "energy_above_hull_meV_per_atom": 48, "magnetic_order": "ferromagnetic", "kind_of_order_is_decided_in_this_method": false}, "notes_on_the_results": {"notes": ["At Sn the calculation gives a contact hyperfine field of −6.2 T, counted as positive along the crystal's net spin moment.", "By Löwdin's projections, Sn's valence shell holds 1.30 s and 3.39 p electrons. These counts move charge from anions to cations, so they compare only between sites with like neighbours, and to about 0.03 electron. In a few test crystals an s electron was worth about +3.6 mm/s of shift, and a p electron −0.4.", "The remaining notes are on the crystal's structure and ground state.", "The magnetic order is undecided, since the lowest states are too close to rank with confidence. DFT often gives a metal weak moments that the real one lacks, so this one's may not be real."]}, "run_times": {"this_property": ["r²SCAN single point with electric field gradients, 2 runs (8 atoms, spin-polarised): 22 s (13×13×13 k-mesh) and 34 s (3,456 k-points) on 16 vCPUs (AMD EPYC).", "r²SCAN single point (8 atoms, 864 k-points, spin-polarised): 52 s on 4 vCPUs (AMD EPYC).", "Together these used 18 vCPU-minutes."]}}